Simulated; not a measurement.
{"formula": "Fe2(C2O4)(HPO4)2·2H2O", "space_group": "P-1", "property": "magnetocrystalline anisotropy and orbital moments", "method": {"name": "r²SCAN with spin–orbit coupling, in the projected form, by second variation", "program": "dft", "known_error": "On insulators with first-row d³ or high-spin d⁵ ions in our tests, it missed the measured anisotropy by up to 0.35 meV per magnetic atom. On eight of those in the DFT code, second variation missed by up to 0.13 meV, which was half of that crystal's measured value, and gave the wrong sign for one with a tiny anisotropy. r²SCAN has no unique form for spins that can tilt. On 60 random magnets with small cells, in the DFT code but with older PAW data and coarser k-meshes, the spin–orbit part in its multicollinear form, which we trust less, differed from the projected form's by a median of 21%, and had the other sign for 6. In the projected form, second variation came within 10% of self-consistent runs for 56 of the 58 of those that had both."}, "notes": ["These values belong to the calculated collinear order, which may well not be the real one, and another order would have others.", "In the calculated order, spins are opposed in all of the Fe–Fe pairs at 4.69 Å and in none at 4.99 Å. The real crystal's pattern can be another.", "The anisotropy is for 0 K, and includes the dipolar energy. We haven't tested the orbital moments against measurements.", "An element's sites are numbered as they come in the structure.", "The remaining notes are on the crystal's structure and ground state.", "In our tests on oxides, the gap in r²SCAN with a U missed measured ones by 0.5 eV on average, and was about as often too wide as too narrow.", "r²SCAN+U+rVV10 can choose the wrong magnetic order, or give one to a crystal that really has none."], "structure": {"cell": {"a": 4.989, "b": 7.555, "c": 7.571, "alpha": 96.14, "beta": 101.17, "gamma": 107.08}, "sites": [["Fe", "2i", 0.0369, 0.256, 0.2974], ["H", "2i", 0.2521, 0.0823, 0.607], ["H", "2i", 0.253, 0.4009, 0.9787], ["H", "2i", 0.4534, 0.9617, 0.671], ["C", "2i", 0.1251, 0.9735, 0.0533], ["P", "2i", 0.3564, 0.4553, 0.712], ["O", "2i", 0.2039, 0.8529, 0.9715], ["O", "2i", 0.2121, 0.6018, 0.6718], ["O", "2i", 0.2293, 0.0584, 0.2161], ["O", "2i", 0.229, 0.3375, 0.8521], ["O", "2i", 0.2529, 0.9545, 0.6183], ["O", "2i", 0.2973, 0.3077, 0.5418], ["O", "2i", 0.3174, 0.4509, 0.2065]], "relaxed_in": "r²SCAN+U+rVV10 (U = 2.5 eV on Fe)", "starting_structure": "a measured one from the Crystallography Open Database"}, "values": {"anisotropy_constant_MJ_per_m3": 0.056, "anisotropy_energy_meV_per_magnetic_atom": 0.046, "easy_axis": "[1 0.59 −0.32]", "hard_axis": "[0.36 0.89 1]", "direction_is_clear_of_the_known_error": false, "orbital_moments_μB": {"spins along [1 0.59 −0.32]": {"Fe": 0.015}, "spins along [1 −0.32 0.44]": {"Fe": 0.014}}}, "ground_state": {"method": "r²SCAN+U+rVV10", "program": "dft", "energy_above_hull_meV_per_atom": 31, "magnetic_order": "antiferromagnetic"}, "notes_on_the_results": {"notes": ["Spin–orbit coupling is added to the collinear state by second variation. In r²SCAN the spin moments within atomic spheres are Fe ±3.90, O1 ±0.05, O2 ±0.12, O3 ±0.05, O5 ±0.04, O6 ±0.08, O7 ±0.09 μB. This calculation leaves out the U, so its moments and gap differ from the ground state's. Without spin–orbit coupling, and on a rough k-mesh, the gap is about 2.3 eV.", "The easiest direction comes out as [1 0.59 −0.32]. Spins along [1 −0.32 0.44] cost 0.046 meV per magnetic atom more, and along [0.36 0.89 1], the hardest, 0.108. The barrier between the first two is K = 0.056 MJ/m³. K is less than semilocal functionals usually miss by in an insulator, so which direction is easier isn't settled.", "In meV per magnetic atom, the energy along [1 −0.32 0.44] less that along [1 0.59 −0.32] is made of +0.054 from spin–orbit coupling in second variation and −0.008 from the dipolar fields between the atoms (without a sample's shape). Half the change in each element's spin–orbit energy is Fe +0.052, H +0.000, C +0.000, P −0.002, O +0.004. That splits what two elements cause together equally between them, and would add up to the first part if second order were exact.", "Orbital moments are means over a site's atoms, projected on orthogonalised (Löwdin) atomic orbitals, in second variation, and positive where parallel to the atom's spin.", "The dipolar part is summed over the spin density of the run without spin–orbit coupling. It leaves out each atom's field on itself, taking an atom to be all the points that lie nearest to it. With touching spheres as the atoms, it would be −0.006 meV per magnetic atom, in place of −0.008.", "In its projected form, r²SCAN sees the spin density only along the direction that is being tested, so a tilt of the spins away from that direction has no exchange field.", "The finest k-mesh has 320 points, with a smearing of 0.05 eV. The directions are compared by their free energies at that smearing. The PAW data and the cutoff, of 594 eV, are the defaults of the DFT code."]}, "run_times": {"this_property": ["r²SCAN single point (26 atoms, 40 k-points, spin-polarised): 52 s on 4 vCPUs (Intel Xeon).", "NumPy and SciPy, dipolar sum over the spin density: 27 s on 4 vCPUs (Intel Xeon).", "r²SCAN single point with force-theorem magnetic anisotropy, continued from the converged state, 2 runs (26 atoms, 40 k-points, spin-polarised): 2.3 min and 8.2 min (320-point k-mesh for the non-self-consistent bands) on 4 vCPUs (Intel Xeon).", "Together these used 47 vCPU-minutes."]}}